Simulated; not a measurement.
{"property": "XPS core-level shifts at a defect", "host": "silicon", "formula": "Si", "space_group": "Fd-3m", "defect": "Al on a site of Si next to Ga on a site of Si", "symbol": "Al_Si–Ga_Si(0)", "charge": 0, "series": ["Core-level shifts of the host's atoms around a guest on a site of Si next to Ga on a site of Si in silicon"], "method": "Every value is calculated by DFT, and not measured, in the plane-wave PAW program VASP 6.6.1. The cell has 216 sites, on a lattice from r²SCAN in our DFT code, with one mean-value k-point, a cutoff of 410 eV, a finer grid for the density than usual and the PAW files Al_GW, Ga_d_GW and Si_GW. The start is the lowest state of this charge in an earlier search of many sites, shapes and spins, in r²SCAN and HSE06. Its relaxation is in the meta-GGA r²SCAN, as a closed shell. That state's bonds, charges and core levels are used to choose at most three atoms, within 5.5 Å of the defect. On that structure, r²SCAN, the screened hybrid HSE06 and the GGA PBEsol give each one's binding energy as the difference of two total energies (ΔSCF), without and with a whole core hole. Its electron leaves the cell, the valence electrons relax, and the atoms and the other core electrons are held. The hole has no spin, and there is no spin–orbit coupling. Such an energy holds a constant of the PAW file, so only its shift is given, from a reference in the same supercell. Our own code aligns each cell with the perfect one by its far atoms' core levels, and takes out the potential of a charged defect's images, as Kumagai and Oba's point charges (Phys. Rev. B 89, 195205) in the crystal's calculated static permittivity. The warm-ups start from neutral atoms' density, which in a charged cell draws a harmless warning from VASP's mixer (BRMIX).", "definitions": "A positive shift is to a higher binding energy. It's that between two peaks of one sample, with one Fermi level, in the limit of few defects. A defect that moves the Fermi level also moves all the peaks together, which isn't counted. A charged defect's own potential is counted, with no screening by free carriers or by a nearby defect of the other sign. The initial-state part is from the Kohn–Sham core level in the ground state, and the screening part is the rest, which is negative where the electrons screen the hole better than at the reference. The final state is the one that an SCF with a closed shell reached, and there are no satellites, widths or intensities. Few atoms lie beside a dilute defect, so a shift doesn't show that its peak could be seen. A small v is a vacancy.", "lab_check": "This method missed its lab check, whose mark was a mean miss of 25%. On 36 shifts of a host's atom with one or two known bonds changed, r²SCAN's mean miss was 0.63 eV, or 56% of the measured shifts' mean size (59% in HSE06 and 52% in PBEsol). Of the 34 that were measured at 0.3 eV or more, it gave 33 the right sign and 1 almost no shift, but it gave the smaller shift of Si–H in silicon the wrong sign. All are lines of O, C, Si, Ge or As, so no metal's line was checked, and none was measured at a lone defect in a bulk crystal. They are of the same bond at a surface, at an interface or in a film, where its strain, screening and charge differ. Our shift was too large in 13 of the 14 where our defect was charged (mostly O–H), and too small in 15 of the 22 where it was neutral. On 6 shifts between two forms of a guest, mostly in heavily doped or implanted samples, r²SCAN's mean miss was 2.55 eV (89%), with every sign right. Most of that miss is from two shifts in SiO₂ between forms of opposite charge, which it made about 2.5 times too large.", "known_error": "In our tests in r²SCAN, a cell about twice as large moved 35 shifts at 16 charged defects by a mean 0.02 eV (1.5% of their mean size) and at most 0.08, and 12 shifts at 6 neutral ones by a mean 0.04 eV (6%) and at most 0.15, at a deep defect in silicon. A cutoff of 600 eV with harder PAW files for the light elements moved 20 shifts by a mean 0.01 eV (0.7%). Like atoms' core levels in the perfect cells differ by up to 0.04 eV, and mostly by under 0.01, so a shift of under 0.1 eV means little. Searching 61 defects again, with three times the random moves, found a lower state at 7 of their 183 stable charges (4%).", "notes": ["With one k-point, atoms that should be alike beside a deep defect in silicon can differ in their places and shifts, and the most shifted of them is the one given. ", "In our tests on a few gas molecules, the frozen core of this PAW file for Al put two Al 2p shifts a mean 0.15 eV (12%) off all-electron ΔSCF's in PySCF.", "In our tests on a few gas molecules, the frozen core of this PAW file for Si made Si 2p shifts about 10% larger than all-electron ΔSCF's in PySCF with bonds to F or Cl, and about 20% with bonds to O."], "lines": [{"line": "Al 2p", "atom": "Al1", "which": "the defect's own Al", "neighbours_in_r²SCAN": "3 Si at 2.40 to 2.41 Å and 1 Ga at 2.78 Å", "against": "the line of Al_Si(-1) in the same crystal", "no_value": {"r²SCAN": "With the core hole, the far atoms feel about half of the usual charge or less, by a rough test of ours. So unless a filled defect level is only polarised, the valence band may have given the defect much of an electron, leaving a hole spread over the cell, whose energy this cell can't give."}}, {"line": "Ga 2p", "atom": "Ga2", "which": "the defect's own Ga", "neighbours_in_r²SCAN": "3 Si at 2.36 Å and 1 Al at 2.78 Å", "against": "the line of Ga_Si(-1) in the same crystal", "no_value": {"r²SCAN": "With the core hole, the far atoms feel about half of the usual charge or less, by a rough test of ours. So unless a filled defect level is only polarised, the valence band may have given the defect much of an electron, leaving a hole spread over the cell, whose energy this cell can't give."}}, {"line": "Si 2p", "atom": "Si6", "which": "the Si whose bonds the defect changes most, or one of several such, which is on or near a site of its own, 2.4 Å from the nearest part of the defect", "neighbours_in_r²SCAN": "3 Si at 2.34 to 2.37 Å and 1 Al at 2.40 Å", "against": "the line of Si in the perfect crystal", "shift_eV": {"r²SCAN": -0.47, "HSE06": -0.44, "PBEsol": -0.43}, "agreement_between_methods": "The three methods agree on the sign. They span 0.04 eV, or 9% of their mean size.", "parts_in_r²SCAN_eV": {"initial_state": -0.43, "screening": -0.04}, "alignment_and_images_included_in_r²SCAN_eV": -0.02, "reference_sites_in_r²SCAN": [{"neighbours": "4 Si at 2.36 Å"}]}], "structure_in_r²SCAN": {"shape": "One Al lies on a 4-fold site of Si, with 3 Si at 2.40 to 2.41 Å and 1 Ga at 2.78 Å. One Ga lies on a 4-fold site of Si, with 3 Si at 2.36 Å and 1 Al at 2.78 Å. Those two atoms are 2.78 Å apart.", "largest_force_eV_per_Å": 0.02, "triplet_above_the_closed_shell_at_this_structure_and_k_point_eV": 0.39, "nearest_and_most_shifted_atoms": {"columns": "atom, x, y and z (Å from the defect's middle), and initial-state shift (eV; Al 2p, Ga 2p and Si 2p) from its own site in the perfect crystal, or for one of the defect's own atoms from its reference", "rows": ["Al1 -0.807 0.795 0.807 +1.13", "Ga2 0.807 -0.795 -0.807 +0.95", "Si3 2.040 0.792 -2.040 -0.22", "Si4 2.025 -2.024 0.805 -0.17", "Si5 -0.805 -2.024 -2.025 -0.17", "Si6 -2.097 -0.762 2.097 -0.43", "Si7 0.773 2.083 2.086 -0.37", "Si8 -2.086 2.083 -0.773 -0.37", "Si9 0.636 -3.366 -3.369 +0.11", "Si10 3.369 -3.366 -0.636 +0.11", "Si11 3.382 -0.631 -3.382 +0.06", "Si12 -3.418 3.413 0.680 +0.09", "Si13 -0.680 3.413 3.418 +0.09", "Si14 -3.428 0.673 3.428 +0.03", "Si15 0.660 2.096 -3.411 -0.07", "Si16 3.411 2.096 -0.660 -0.07"]}, "references": {"Al_Si(-1)": "One Al lies on a 4-fold site of Si, with 4 Si at 2.41 to 2.42 Å.", "Ga_Si(-1)": "One Ga lies on a 4-fold site of Si, with 4 Si at 2.38 Å."}, "primitive_cell_Å": ["0.0000 2.7221 -2.7221", "-2.7221 -2.7221 0.0000", "0.0000 2.7221 2.7221"], "supercell_matrix": [[-3, -6, -3], [-3, 0, 3], [-3, 0, -3]], "nearest_image_Å": 16.3}, "run_times": ["r²SCAN relaxation in VASP, with core levels and a triplet's single point, 3 runs (216 atoms): 757 to 1,608 s each on 16 vCPUs (AMD EPYC).", "r²SCAN relaxation of the perfect cell in VASP, with core levels (216 atoms): 643 s on 16 vCPUs (AMD EPYC).", "r²SCAN single point in VASP, and its Bader charges in critic2 (216 atoms): 1,472 s on 16 vCPUs (AMD EPYC).", "r²SCAN single points without a core hole and with each, in VASP, from a semilocal warm-up, 4 runs (216 atoms): 589 to 2,221 s each on 16 vCPUs (AMD EPYC, Intel Xeon).", "HSE06 single point without a core hole, in VASP, from a semilocal warm-up, 2 runs (216 atoms): 1,165 to 1,372 s each on 16 vCPUs (AMD EPYC, Intel Xeon).", "HSE06 single point with a core hole, in VASP, from a semilocal warm-up, 2 runs (216 atoms): 1,299 to 1,392 s each on 16 vCPUs (AMD EPYC).", "PBEsol single points without a core hole and with each, in VASP, from a semilocal warm-up, 2 runs (216 atoms): 422 to 1,235 s each on 16 vCPUs (AMD EPYC).", "PBEsol single point without a core hole, in VASP, from a semilocal warm-up (216 atoms): 143 s on 16 vCPUs (Intel Xeon)."]}